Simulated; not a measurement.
{"formula": "NiPd3Ge4", "space_group": "Pm", "property": "electric field gradients and quadrupole couplings", "method": {"name": "r²SCAN", "program": "our DFT code", "known_error": "In our tests on 74 crystals, 83 quadrupole couplings of various elements lay typically 10% from the measured ones, and within 25% four times in five, though small ones can be far off."}, "notes": ["The gradients are for atoms at rest. Vzz is the tensor's principal value of largest size. A coupling is the size of eQVzz/h, for the isotope's tabulated quadrupole moment Q (Stone, IAEA, INDC(NDS)-0833, 2021). A site's number counts its element's sites in the structure's order.", "The gradient at Ni is less sure than the known error says. In our repeats of gradients over 0.3 × 10²¹ V/m² that passed our other checks, our DFT code's and VASP's sizes differed by over a quarter at 17 of 48 sites of Ni and 12 of 44 of Ir, against 4% of all others."], "caution": "Some of these results are doubtful; see the notes after them.", "structure": {"cell": {"a": 5.67, "b": 3.536, "c": 6.165, "beta": 90.06}, "sites": [["Ni", "1a", 0, 0, 0], ["Pd", "1a", 0.4974, 0, 0.1125], ["Pd", "1b", 0.0079, 0.5, 0.6177], ["Pd", "1b", 0.5036, 0.5, 0.4974], ["Ge", "1a", 0.3117, 0, 0.7348], ["Ge", "1a", 0.8244, 0, 0.3753], ["Ge", "1b", 0.1779, 0.5, 0.2132], ["Ge", "1b", 0.7051, 0.5, 0.8952]], "relaxed_in": "r²SCAN", "starting_structure": "a calculated one from the Open Quantum Materials Database"}, "values": {"sites": {"Ni": {"Vzz_1e21_V_per_m2": -1.17, "asymmetry": 0.36, "isotope": "61Ni", "quadrupole_coupling_size_MHz": 4.59, "highest_NQR_line_MHz": 2.34}, "Pd1": {"Vzz_1e21_V_per_m2": 2.91, "asymmetry": 0.52, "isotope": "105Pd", "quadrupole_coupling_size_MHz": 46.4, "highest_NQR_line_MHz": 13.3}, "Pd2": {"Vzz_1e21_V_per_m2": 3.02, "asymmetry": 0.85, "isotope": "105Pd", "quadrupole_coupling_size_MHz": 48.2, "highest_NQR_line_MHz": 13.1}, "Pd3": {"Vzz_1e21_V_per_m2": 2.78, "asymmetry": 0.02, "isotope": "105Pd", "quadrupole_coupling_size_MHz": 44.4, "highest_NQR_line_MHz": 13.3}, "Ge1": {"Vzz_1e21_V_per_m2": -6.46, "asymmetry": 0.15, "Vzz_axis": "towards a neighbouring Ni", "isotope": "73Ge", "quadrupole_coupling_size_MHz": 30.6, "highest_NQR_line_MHz": 5.09}, "Ge2": {"Vzz_1e21_V_per_m2": -5.74, "asymmetry": 0.15, "Vzz_axis": "towards a neighbouring Pd", "isotope": "73Ge", "quadrupole_coupling_size_MHz": 27.2, "highest_NQR_line_MHz": 4.53}, "Ge3": {"Vzz_1e21_V_per_m2": 6.94, "asymmetry": 0.77, "Vzz_axis": "at 81° to its shortest bond (to Ni)", "isotope": "73Ge", "quadrupole_coupling_size_MHz": 32.9, "highest_NQR_line_MHz": 5.2}, "Ge4": {"Vzz_1e21_V_per_m2": -7.01, "asymmetry": 0.97, "isotope": "73Ge", "quadrupole_coupling_size_MHz": 33.2, "highest_NQR_line_MHz": 5.09}}}, "ground_state": {"method": "r²SCAN", "program": "our DFT code", "energy_above_hull_meV_per_atom": 17, "magnetic_order": "none"}, "notes_on_the_results": {"notes": ["By Löwdin's projections, Ge1's p orbital along the axis of Vzz holds 0.99 electrons, and the two across it 0.88 each on average; Ge3's p orbital along the axis of Vzz holds 0.85 electrons, and the two across it 0.96 each on average; Ge4's p orbital along the axis of Vzz holds 0.99 electrons, and the two across it 0.88 each on average. These counts move charge from anions to cations, so they compare only between sites with like neighbours, and to about 0.03 electron. In our tests an imbalance of under 0.2 electron followed the gradient poorly.", "The gradient at Pd1, Pd2 and Pd3 is what is left of large parts that cancel. In our repeats of gradients over 0.3 × 10²¹ V/m² that passed our other checks, our DFT code's and VASP's sizes differed by over a quarter at 3 of 36 sites of Pd and 12 of 55 of Pt.", "At Ni, Pd1, Pd2 and Pd3, a coarser mesh of k-points may change the gradient by up to a quarter, or by 0.04 × 10²¹ V/m² where it is small.", "Where the asymmetry is near 1, Vzz's sign and axis say little."]}, "run_times": {"this_property": ["Our DFT code, r²SCAN single point with electric field gradients, 2 runs (8 atoms): 38 s (1,456 k-points) and 84 s (3,200 k-points) on 16 vCPUs (AMD EPYC).", "Our DFT code, r²SCAN single point (8 atoms, 672 k-points): 28 s on 16 vCPUs (AMD EPYC).", "Together these used 40 vCPU-minutes."]}}